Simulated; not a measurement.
{"material": "Nb₄N₅ on Ge(001)", "family": "metallic compounds on silicon and germanium", "design": {"semiconductor": "Ge", "face": "(001)", "contact": "Nb4N5"}, "name": "Nb₄N₅ on Ge(001)", "semiconductor": "Ge", "semiconductor_face": "(001)", "contact": "Nb4N5", "contact_structure": "relaxed from COD 1539323", "contact_space_group": "I4/m", "spin": "none, so any magnetic order is left out", "terminating_element": null, "segregated_element": null, "method": "Periodic cells of alternating semiconductor and contact, each with two interfaces and its own orientation of the contact, which takes the strain. The learned potential PET-MAD chose each cell's endings and arrangement. Our DFT code then relaxed all but the semiconductor's middle in r²SCAN (PAW, 480 eV). A barrier joins r²SCAN's Fermi level to the bulk's HSE06 band edges through the electrostatic potential in that middle, with spin–orbit coupling in the valence edge. It and the interface energy are means of the cell's two interfaces. The interface energy is against the bulk semiconductor and the strained contact, whose strain energy is the learned potential's, at the chemical potentials given, which are in the middle of any range that is left free, and against the pure element for any added atoms. That with no reservoir has each cell at the potentials that favour it least, of those that the two crystals allow. A relaxation has settled once its forces are under 0.12 eV/Å and the next step promises under 0.03 eV, or once they are under 0.35 eV/Å and two steps have gained under 0.03 eV.", "check_against_measurements": {"summary": "This method failed its comparison with measurements on such contacts. Against published barriers of 12 compound contacts on Si and Ge, half of them sputtered nitrides and most with one reading, it was 0.30 eV off (root mean square). The difference between two contacts was 0.36 eV off, which is worse than the 0.26 eV of predicting none, and had the right sign in only 7 of 18 pairs that differ by 0.2 eV or more. Three of the nitrides, including the worst miss, had an amorphous layer at the interface, which the calculation lacks, but it fails without them too. SiGe and interface energies are unchecked. So these values are this method's, and aren't known to be a real contact's.", "properties": {}}, "known_limit": "In the comparison with measurements, six of the seven contacts on Ge whose electron barriers were calculated under 0.35 eV measure 0.49 to 0.60 eV. So a low calculated electron barrier on Ge, or a high one for holes, is probably not a real contact's.", "notes": ["with one cell, the barrier is that of the arrangement found, and another search could give a different one", "every interface is clean and at 0 K; the search lets the outer 3 to 4 Å of each crystal mix, which for a reactive metal can take up most or all of the contact, as that may be only 11 Å thick", "the search is short and can miss the lowest arrangement, and the barriers have no image lowering or band bending", "the k-mesh is shifted to leave out the zone's centre, so states at a band's very edge aren't sampled; a negative barrier means that the Fermi level lies in the band, and its size is rough", "VASP supplied the band edges' small steps from the k-mesh to the true extrema, and the spin–orbit shift"], "caution": "Some of these results are doubtful; see the notes after them.", "electron_barrier_eV": 0.82, "hole_barrier_eV": -0.17, "hse06_band_gap_eV": 0.65, "interface_energy_J_per_m2": 1.79, "interface_energy_with_no_reservoir_J_per_m2": 2.2, "values_are": "means over the cells", "cells_without_a_result": 0, "barrier_standard_error_eV": 0.14, "barrier_standard_error_is": "from the 0.14 eV by which such a contact's cells usually scatter", "chemical_potentials_against_the_elements_eV": {"Ge": 0.0, "Nb": -1.39, "N": -1.11}, "cells": [{"contact_face": "(110)", "contact_strains_percent": [6.8, -3.4], "area_angstrom2": 64.4, "formula": "Ge72N42Nb36", "electron_barrier_eV": 0.82, "hole_barrier_eV": -0.17, "interface_energy_J_per_m2": 1.79, "k_mesh": [6, 2, 1], "largest_force_eV_per_angstrom": 0.196, "relaxation_settled": false, "thickest_mixed_layer_angstrom": 0.0, "contact_atoms": 78, "contact_atoms_over_3.6_angstrom_from_the_semiconductors": 54, "structure_from_the_learned_potential": {"lattice_angstrom": [[4.013, 4.013, 0.0], [-8.027, 8.027, 0.0], [-4.514, 2.864, 40.413]], "species": ["Nb", "Nb", "Nb", "N", "N", "N", "Nb", "Nb", "Nb", "N", "N", "N", "Nb", "Nb", "Nb", "N", "N", "N", "Nb", "N", "Nb", "N", "N", "Nb", "Ge", "Ge", "Ge", "Ge", "Ge", "Ge", "Ge", "Ge", "Ge", "Ge", "Ge", "Ge", "Ge", "Ge", "Ge", "Ge", "Ge", "Ge", "Ge", "Ge", "Ge", "Ge", "Ge", "Ge", "Ge", "Ge", "Ge", "Ge", "Ge", "Ge", "Ge", "Ge", "Ge", "Ge", "Ge", "Ge", "Ge", "Ge", "Ge", "Ge", "Ge", "Ge", "Ge", "Ge", "Ge", "Ge", "Ge", "Ge", "Ge", "Ge", "Ge", "Ge", "Ge", "Ge", "Ge", "Ge", "Ge", "Ge", "Ge", "Ge", "Ge", "Ge", "Ge", "Ge", "Ge", "Ge", "Ge", "Ge", "Ge", "Ge", "Ge", "Ge", "Nb", "N", "N", "Nb", "N", "Nb", "N", "N", "N", "Nb", "Nb", "Nb", "N", "N", "N", "Nb", "Nb", "Nb", "N", "N", "N", "Nb", "Nb", "Nb", "N", "N", "N", "Nb", "Nb", "Nb", "N", "N", "N", "Nb", "Nb", "Nb", "N", "N", "N", "N", "N", "N", "Nb", "Nb", "Nb", "N", "N", "N", "Nb", "Nb", "Nb", "N", "N", "N"], "cartesian_positions_angstrom": [[-1.034, 8.575, -16.239], [-1.048, 3.254, -16.247], [-5.07, 9.983, -16.224], [-2.95, 4.178, -16.064], [1.05, 2.848, -16.062], [-2.944, 9.541, -16.058], [1.861, 4.732, -15.15], [-2.166, 6.08, -15.129], [-6.17, 7.46, -15.133], [-0.218, 5.225, -15.054], [3.833, 3.943, -15.047], [-4.21, 6.619, -15.022], [-3.32, 8.652, -14.289], [0.665, 1.876, -14.217], [0.653, 7.195, -14.233], [-1.38, 2.48, -14.165], [-5.348, 9.225, -14.126], [-1.384, 7.825, -14.114], [-4.629, 5.577, -13.367], [-2.539, 10.38, -13.342], [-0.604, 4.267, -13.326], [-2.599, 4.959, -13.319], [1.442, 3.699, -13.278], [-4.647, 11.034, -13.238], [0.035, 6.13, -11.561], [-0.001, 1.316, -11.546], [-3.973, 6.951, -11.204], [-4.026, 9.538, -11.054], [2.043, 5.99, -10.165], [-1.919, 6.196, -10.036], [1.847, 1.863, -9.936], [-5.955, 6.081, -9.842], [-1.971, 4.045, -8.705], [1.947, 4.007, -8.644], [-1.874, 8.064, -8.456], [-6.096, 8.024, -8.378], [-0.022, 4.028, -7.176], [-3.89, 4.02, -7.106], [-3.976, 8.039, -7.099], [3.899, 3.994, -7.083], [-0.021, 2.024, -5.704], [0.013, 6.014, -5.699], [-3.99, 6.027, -5.681], [-4.025, 10.027, -5.663], [-2.007, 10.033, -4.257], [2.007, 2.007, -4.257], [2.007, 6.02, -4.257], [-2.007, 6.02, -4.257], [-6.02, 8.027, -2.838], [2.007, 4.013, -2.838], [-2.007, 4.013, -2.838], [-2.007, 8.027, -2.838], [0.0, 8.027, -1.419], [-4.013, 8.027, -1.419], [4.013, 4.013, -1.419], [0.0, 4.013, -1.419], [-4.013, 6.02, 0.0], [-4.013, 10.033, 0.0], [0.0, 2.007, 0.0], [0.0, 6.02, 0.0], [2.007, 6.02, 1.419], [-2.007, 6.02, 1.419], [-2.007, 10.033, 1.419], [2.007, 2.007, 1.419], [-2.007, 4.013, 2.838], [-2.007, 8.027, 2.838], [-6.02, 8.027, 2.838], [2.007, 4.013, 2.838], [4.013, 4.013, 4.257], [0.0, 4.013, 4.257], [0.0, 8.027, 4.257], [-4.013, 8.027, 4.257], [0.003, 2.007, 5.679], [0.039, 6.026, 5.685], [-4.032, 6.018, 5.689], [-4.049, 10.027, 5.682], [-1.985, 6.03, 7.068], [-2.057, 10.024, 7.103], [1.978, 2.009, 7.136], [2.047, 6.003, 7.142], [-1.887, 4.044, 8.502], [-2.049, 8.009, 8.517], [-6.155, 8.012, 8.536], [2.029, 3.997, 8.61], [-3.937, 4.02, 9.788], [-4.15, 7.983, 9.877], [0.056, 4.028, 10.072], [3.972, 3.982, 10.142], [-4.075, 5.952, 11.261], [0.163, 6.174, 11.353], [-4.102, 9.85, 11.46], [-0.034, 2.045, 11.596], [-1.992, 6.517, 12.472], [-2.043, 9.106, 12.627], [-2.007, 2.706, 12.972], [-6.05, 9.939, 12.988], [-1.396, 5.045, 14.679], [0.546, 4.34, 14.712], [-3.44, 11.106, 14.748], [2.59, 3.778, 14.756], [-3.495, 5.688, 14.768], [-5.425, 6.475, 14.797], [-4.652, 8.245, 15.543], [-0.689, 6.848, 15.546], [-0.641, 1.55, 15.592], [1.323, 6.158, 15.645], [-6.692, 8.862, 15.665], [-2.721, 7.414, 15.72], [-1.832, 9.442, 16.455], [-1.85, 4.089, 16.486], [2.201, 2.808, 16.485], [-3.887, 4.585, 16.557], [-3.877, 9.986, 16.557], [0.123, 3.309, 16.579], [0.938, 5.196, 17.496], [-3.1, 6.522, 17.49], [-7.104, 7.874, 17.496], [-0.98, 6.067, 17.644], [3.026, 4.776, 17.67], [-5.012, 7.483, 17.666], [-0.269, 7.78, 18.512], [-0.258, 2.452, 18.536], [-4.268, 9.152, 18.524], [0.485, 4.178, 19.364], [-3.525, 10.874, 19.359], [-3.537, 5.501, 19.348], [-1.428, 5.066, 19.527], [2.589, 3.733, 19.531], [-5.432, 6.414, 19.518], [-0.648, 6.948, 20.418], [-0.644, 1.598, 20.431], [-4.656, 8.285, 20.431], [1.298, 6.117, 20.491], [-6.728, 8.791, 20.482], [-2.716, 7.451, 20.472], [-3.826, 4.783, 21.362], [0.188, 3.45, 21.378], [-3.826, 10.137, 21.37], [-1.878, 3.962, 21.416], [2.13, 2.623, 21.407], [-1.881, 9.311, 21.405], [-1.096, 5.843, 22.313], [2.909, 4.494, 22.324], [-5.113, 7.176, 22.311], [-3.016, 6.714, 22.481], [1.003, 5.389, 22.498], [-7.034, 8.046, 22.486], [-2.274, 8.444, 23.303], [-2.264, 3.114, 23.325], [1.737, 1.746, 23.316]]}, "structure_relaxed_in_r2scan": {"lattice_angstrom": [[4.013, 4.013, 0.0], [-8.027, 8.027, 0.0], [-4.54, 3.008, 40.345]], "species": ["Nb", "Nb", "Nb", "N", "N", "N", "Nb", "Nb", "Nb", "N", "N", "N", "Nb", "Nb", "Nb", "N", "N", "N", "Nb", "N", "Nb", "N", "N", "Nb", "Ge", "Ge", "Ge", "Ge", "Ge", "Ge", "Ge", "Ge", "Ge", "Ge", "Ge", "Ge", "Ge", "Ge", "Ge", "Ge", "Ge", "Ge", "Ge", "Ge", "Ge", "Ge", "Ge", "Ge", "Ge", "Ge", "Ge", "Ge", "Ge", "Ge", "Ge", "Ge", "Ge", "Ge", "Ge", "Ge", "Ge", "Ge", "Ge", "Ge", "Ge", "Ge", "Ge", "Ge", "Ge", "Ge", "Ge", "Ge", "Ge", "Ge", "Ge", "Ge", "Ge", "Ge", "Ge", "Ge", "Ge", "Ge", "Ge", "Ge", "Ge", "Ge", "Ge", "Ge", "Ge", "Ge", "Ge", "Ge", "Ge", "Ge", "Ge", "Ge", "Nb", "N", "N", "Nb", "N", "Nb", "N", "N", "N", "Nb", "Nb", "Nb", "N", "N", "N", "Nb", "Nb", "Nb", "N", "N", "N", "Nb", "Nb", "Nb", "N", "N", "N", "Nb", "Nb", "Nb", "N", "N", "N", "Nb", "Nb", "Nb", "N", "N", "N", "N", "N", "N", "Nb", "Nb", "Nb", "N", "N", "N", "Nb", "Nb", "Nb", "N", "N", "N"], "cartesian_positions_angstrom": [[-0.956, 8.48, -16.047], [-1.039, 3.108, -16.265], [-5.054, 9.964, -16.194], [-2.83, 4.17, -16.042], [1.028, 2.729, -16.01], [-2.881, 9.496, -15.957], [1.873, 4.701, -15.2], [-2.058, 6.057, -15.089], [-6.176, 7.453, -14.968], [-0.207, 5.071, -14.96], [3.792, 3.787, -15.025], [-4.174, 6.478, -14.927], [-3.249, 8.592, -14.174], [0.696, 1.743, -14.114], [0.588, 7.096, -14.15], [-1.374, 2.378, -14.227], [-5.285, 9.165, -14.063], [-1.404, 7.692, -13.928], [-4.566, 5.479, -13.274], [-2.46, 10.301, -13.289], [-0.577, 4.066, -13.211], [-2.544, 4.804, -13.279], [1.514, 3.664, -13.286], [-4.665, 11.048, -13.121], [-0.002, 5.899, -11.456], [-0.058, 1.402, -11.514], [-3.976, 6.928, -11.152], [-4.034, 9.454, -11.024], [2.01, 5.979, -10.083], [-1.943, 6.191, -9.971], [1.826, 1.897, -9.937], [-5.974, 6.06, -9.838], [-1.996, 4.045, -8.657], [1.957, 3.99, -8.586], [-1.885, 8.068, -8.42], [-6.104, 8.026, -8.397], [-0.031, 4.022, -7.154], [-3.905, 4.017, -7.068], [-3.994, 8.041, -7.103], [3.915, 3.992, -7.06], [-0.021, 2.022, -5.691], [0.011, 6.006, -5.682], [-3.993, 6.033, -5.674], [-4.024, 10.019, -5.656], [-2.007, 10.033, -4.257], [2.007, 2.007, -4.257], [2.007, 6.02, -4.257], [-2.007, 6.02, -4.257], [-6.02, 8.027, -2.838], [2.007, 4.013, -2.838], [-2.007, 4.013, -2.838], [-2.007, 8.027, -2.838], [0.0, 8.027, -1.419], [-4.013, 8.027, -1.419], [4.013, 4.013, -1.419], [0.0, 4.013, -1.419], [-4.013, 6.02, 0.0], [-4.013, 10.033, 0.0], [0.0, 2.007, 0.0], [0.0, 6.02, 0.0], [2.007, 6.02, 1.419], [-2.007, 6.02, 1.419], [-2.007, 10.033, 1.419], [2.007, 2.007, 1.419], [-2.007, 4.013, 2.838], [-2.007, 8.027, 2.838], [-6.02, 8.027, 2.838], [2.007, 4.013, 2.838], [4.013, 4.013, 4.257], [0.0, 4.013, 4.257], [0.0, 8.027, 4.257], [-4.013, 8.027, 4.257], [0.005, 2.008, 5.668], [0.033, 6.024, 5.679], [-4.023, 6.019, 5.684], [-4.035, 10.024, 5.674], [-1.984, 6.031, 7.064], [-2.042, 10.014, 7.091], [1.987, 2.017, 7.107], [2.046, 6.003, 7.119], [-1.907, 4.038, 8.48], [-2.025, 8.004, 8.519], [-6.132, 8.015, 8.487], [2.036, 4.001, 8.577], [-3.929, 4.008, 9.818], [-4.135, 7.976, 9.834], [0.047, 4.034, 10.01], [4.001, 3.975, 10.076], [-4.057, 5.975, 11.259], [0.172, 6.124, 11.363], [-4.079, 9.853, 11.383], [-0.01, 2.04, 11.502], [-1.99, 6.6, 12.457], [-2.045, 9.124, 12.565], [-1.955, 2.599, 12.938], [-6.019, 10.166, 12.863], [-1.381, 4.965, 14.533], [0.473, 4.339, 14.71], [-3.49, 11.23, 14.702], [2.565, 3.936, 14.644], [-3.574, 5.721, 14.716], [-5.477, 6.531, 14.703], [-4.625, 8.332, 15.354], [-0.75, 6.86, 15.496], [-0.645, 1.605, 15.668], [1.296, 6.262, 15.543], [-6.618, 8.918, 15.592], [-2.779, 7.428, 15.598], [-1.86, 9.543, 16.354], [-1.8, 4.21, 16.457], [2.19, 2.916, 16.397], [-3.872, 4.559, 16.403], [-3.978, 9.977, 16.51], [0.11, 3.307, 16.619], [0.959, 5.277, 17.437], [-3.151, 6.534, 17.386], [-7.212, 7.856, 17.464], [-0.987, 6.06, 17.623], [3.017, 4.886, 17.705], [-5.07, 7.545, 17.477], [-0.269, 7.856, 18.391], [-0.243, 2.552, 18.546], [-4.269, 9.181, 18.465], [0.459, 4.336, 19.343], [-3.524, 10.832, 19.342], [-3.521, 5.527, 19.305], [-1.519, 5.052, 19.502], [2.589, 3.787, 19.517], [-5.445, 6.466, 19.424], [-0.629, 6.964, 20.28], [-0.586, 1.638, 20.499], [-4.753, 8.299, 20.49], [1.304, 6.164, 20.493], [-6.735, 8.881, 20.353], [-2.729, 7.48, 20.413], [-3.852, 4.832, 21.278], [0.174, 3.516, 21.348], [-3.84, 10.145, 21.403], [-1.921, 4.027, 21.491], [2.193, 2.693, 21.285], [-1.965, 9.346, 21.274], [-1.036, 5.935, 22.264], [2.887, 4.524, 22.343], [-5.148, 7.2, 22.251], [-3.01, 6.682, 22.432], [0.98, 5.49, 22.472], [-7.045, 8.21, 22.42], [-2.305, 8.448, 23.217], [-2.278, 3.148, 23.385], [1.728, 1.823, 23.302]]}}], "notes_on_the_results": {"notes": ["the relaxation of cell 1 stopped before it had settled, so those values aren't a fully relaxed interface's", "at hole barriers under 0.02 eV the Fermi level is inside r²SCAN's own valence band, whose holes may hold the barrier up", "the search could add or remove atoms at the chemical potentials given, as if from a reservoir, and the interface energy includes what that gained; had the two crystals been their only source, with pure elements left over, the same cells would give 2.20 J/m², or less if those elements reacted in turn"]}, "run_times": ["structure search with the learned potential PET-MAD (150 atoms): 784 s on 16 vCPUs (AMD EPYC).", "r²SCAN relaxation in our DFT code (150 atoms): 604 s on 16 vCPUs (AMD EPYC).", "r²SCAN single point in our DFT code (150 atoms): 916 s on 16 vCPUs (Intel Xeon)."]}